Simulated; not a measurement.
{"formula": "CsLuAgTe3", "space_group": "Cmcm", "property": "plasma frequency and Fermi velocity", "method": {"name": "r²SCAN+rVV10", "program": "The DFT code and BoltzTraP2 26.3.1", "known_error": "In our tests on 28 metals, its plasma frequencies missed the measured ones by 13% in the median and were mostly too high, most of all in the magnets Fe and FeSn, at 1.7 and 2.6 times the measured."}, "notes": ["BoltzTraP2 interpolated the bands from 648 irreducible k-points. The sums over the Fermi surface are at 300 K, without spin–orbit coupling. The plasma frequency is Drude's, unscreened. All electrons are taken to have one mean free path λ, which isn't calculated. Correlations that make electrons heavier are left out."], "values": {"plasma_frequency_eV": 2.16, "rms_fermi_velocity_1e5_m_per_s": 4.22, "resistivity_times_mean_free_path_1e-16_ohm_m2": 50.0, "lowest_plasma_frequency_eV": 0.26, "highest_plasma_frequency_eV": 2.83, "resistivity_times_mean_free_path_along_best_axis_1e-16_ohm_m2": 27.5, "resistivity_times_mean_free_path_along_worst_axis_1e-16_ohm_m2": null}, "structure": {"cell": {"a": 4.187, "b": 17.36, "c": 11.302}, "sites": [["Cs", "4c", 0, 0.2484, 0.25], ["Ag", "4c", 0, 0.5394, 0.25], ["Lu", "4a", 0, 0, 0], ["Te", "4c", 0, 0.9334, 0.25], ["Te", "8f", 0, 0.3781, 0.5422]], "relaxed_in": "r²SCAN+rVV10", "starting_structure": "a calculated one from the Open Quantum Materials Database"}, "ground_state": {"method": "r²SCAN+rVV10", "program": "dft", "energy_above_hull_meV_per_atom": 38, "magnetic_order": "none"}, "notes_on_the_results": {"notes": ["The plasma frequency is 2.83 eV along a, 2.43 along c and 0.26 along b, with a root mean square of 2.16. On their own k-mesh, these sums have 0.34 states per eV and atom at the Fermi level.", "The resistivity times λ is 27.5 × 10⁻¹⁶ Ω m² along a, 43.0 along c and 2700 along b, with a harmonic mean of 50.0. A product of over 999 isn't given as a value, since it is only rough, and the k-mesh's noise can make it far too low."]}, "run_times": {"this_property": ["r²SCAN+rVV10 single point with band energies, 7 runs (12 atoms, 120 k-points): from 18 s to 42 s (both of those: bands at 320 k-points) on 16 vCPUs, summing to 3.1 min.", "BoltzTraP2, band interpolation and Boltzmann transport, 4 runs (12 atoms): from 3 s (8 bands, 48 irreducible k-points) to 6 s (8 bands, 648 irreducible k-points) on 4 vCPUs (AMD EPYC), summing to 17 s.", "Together these used 50 vCPU-minutes."]}}